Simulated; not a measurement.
{"formula": "BN", "crystal": "cubic BN", "space_group": "F-43m", "property": "how much a point defect lowers the lattice thermal conductivity", "of": {"defect": "Cl on N's site", "site": "4c (0.25, 0.25, 0.25)", "charge": 1, "unpaired_electrons": 1, "guest's_distance_from_that_site_in_r²SCAN_Å": 0.01, "masses_amu": {"Cl": 35.4, "N": 14.0}, "1e20_per_cm3_as_percent_of_the_atoms": 0.059}, "series": ["Defects on N's site in cubic BN, at a charge of +1, as scatterers of heat", "Cl on N's site in cubic BN, at each charge, as a scatterer of heat", "Cl on N's site in different crystals, at a charge of +1, as a scatterer of heat"], "method": {"programs": "VASP 6.6.1 for the forces, phono3py 4.13 for three-phonon scattering and the Boltzmann equation, FourPhonon 1.3 for four-phonon scattering, and our own scripts for the sum over the three lowest branches, isotope scattering (by Tamura's formula), relaxations, force constants and T-matrix", "steps": ["The defect's spin and starting structure were taken from a separate search of ours in VASP, among several structures. By that search's energies in r²SCAN, set against HSE06's band edges, this is its stable charge for Fermi levels from 4.54 to 5.18 eV above the valence-band top, in a gap of 5.79 eV.", "It was relaxed in r²SCAN in supercells of 64 and 216 sites, and from r²SCAN's structure in HSE06 and in PBEsol in 64, each at that method's own lattice constants, in a uniform background charge, with its spin held. Since one k-point can distort a defect in the small supercell, r²SCAN relaxed it there with 4 symmetric ones, and the force that one alone then leaves was taken out of the other two methods' first relaxations. Its distances and stretching constants are given for the large supercell in r²SCAN, and for the small one in the other two. ", "In each of those, force constants were calculated for the guest and its first neighbours, and for any far-moved or spin-bearing atoms and their neighbours, by moves of ±0.02 Å, with symmetry used for equivalent atoms. In r²SCAN's small supercell that was done for the nearest 17 atoms, out to about the second neighbours, and every method takes the outer ones' part from there. HSE06 and PBEsol take the change from the small supercell to the large one from r²SCAN. Further out, to about 7 Å, the change in the force constants comes from the defect's strain and the pure crystal's third-order constants.", "Each phonon's rate of scattering is the T-matrix's, which holds to all orders for one defect in an endless crystal (after Mingo and others, 2010). It's averaged over the defect's orientations, multiplied by the concentration, and added to the phonon's other rates. A rate that is given for a frequency is a weighted mean over the phonons within about 12% of it, each scaled to it as the fourth power (or within about 20% and as the square, for the pure crystal's). So near a sharp resonance it can be far from the rate at that very frequency. Mass and bonds interfere, so their separate parts don't add up to the whole. A resonance here is a frequency at which one scattering channel's phase shift rises through an odd multiple of π/2, where that channel scatters as strongly as it can. It may be sharp or very broad, and is counted only if the shift goes on by at least 0.1π before it falls back. The shifts are found with the crystal's spectrum smoothed over about 0.2% of its highest frequency, so a resonance that needs a sharper feature of that spectrum, such as a flat band's edge, isn't counted. In 200 tests on coarser grids of frequencies and wavevectors, 96% gave the same result within 3%. In the others the lowest resonance moved by up to 60%, or was found on only one grid.", "The pure crystal was relaxed in each method, at 0 K and with no thermal expansion. HSE06's was relaxed in r²SCAN with the hybrid's change in the forces and stress added, as found in a supercell of 64 atoms.", "Its harmonic force constants come from moving each atom by ±0.02 Å, in r²SCAN in a supercell of 216 atoms. HSE06's and PBEsol's are those, plus the method's own difference from r²SCAN in 64 atoms. Each supercell has one k-point, away from Γ, and a cutoff of 420 eV. The dipoles' long-range part has VASP's Born charges in PBEsol, and the electronic permittivity in r²SCAN from our DFT code. It's multiplied by 0.97 in HSE06 and 0.83 in PBEsol, as fitted to their distant force constants.", "Its third- and fourth-order constants were fitted to the forces in small, randomly shaken supercells, in r²SCAN and in PBEsol. HSE06 has no fit of its own. It takes r²SCAN's, with the third order multiplied by 1.06, the ratio of the two methods' cubic forces in one shaken supercell.", "The conductivity is the lattice's alone, with three-phonon, four-phonon and natural isotope scattering, and is a mean over directions unless one is named. Relaxation times were summed over a mesh of 29,791 wavevectors, except in the three lowest branches, which our own script summed over 6,000 distinct ones that crowd towards Γ. There the three- and four-phonon rates are interpolated, with the three-phonon ones near Γ calculated on meshes two and four times as fine. For longer waves than were calculated, both are taken to fall as the square of the frequency. What the full solution of the Boltzmann equation adds to the relaxation times' result was taken from a mesh of 9,261 wavevectors, and the tunnelling between branches was added."], "known_error": "This method missed our pass mark against measurements at 300 K. For 11 impurities that give few free carriers, r²SCAN's added thermal resistivity is typically off by a factor of 1.6, either way, where the mark was 1.5. The worst three are off by 2.5 to 3, and the conductivity itself typically by 22%. Of 21 pairs of their samples that differ clearly, 15 are in the right order. A twelfth impurity gave no result. It's much worse for dopants that give free carriers. For five in Si, 3C-SiC and GaN, the measured added resistivity is typically four times r²SCAN's, and can be far more, probably because the carriers' own scattering is left out. So these values aren't those of a crystal with that many free carriers. The change in the force constants is cut off beyond the nearest atoms, in every method alike. Against r²SCAN's own forces for a frozen sound wave, on ten dopants, that put the bonds' part of the scattering off by about 10% in the middle of the acoustic band, and by a typical factor of 1.5 (2.7 at worst) at the lowest frequencies tested, either way. Against published calculations of 12 defects, r²SCAN's added resistivity is within 40% for nine. For three shallow dopants it's about two to four times smaller than theirs, which we haven't explained."}, "results": {"r²SCAN": {"mean_conductivity_at_300_K_without_free_carriers_W_per_m_K": {"pure": 788, "1e17 per cm³": 786, "1e18 per cm³": 768, "1e19 per cm³": 656, "1e20 per cm³": 374, "1e21 per cm³": 155}, "defects_per_cm3_that_lower_it_by": {"a tenth": 5e+18, "half": 8.6e+19}, "with_1e20_defects_per_cm3": {"fall_at_300_K_percent": 52, "added_thermal_resistivity_at_300_K_m_K_per_kW": 1.4, "conductivity_at_300_K_with_part_of_the_scattering_W_per_m_K": {"the change of mass alone": 464, "the change of the bonds alone": 497}, "other_conductivities_W_per_m_K": {"at 200 K": {"pure": 1530, "with_defects": 723}, "at 400 K": {"pure": 588, "with_defects": 297}, "at 600 K": {"pure": 414, "with_defects": 239}, "with boundaries that limit free paths to 20 nm, at 300 K": {"pure": 67.5, "with_defects": 53.7}, "with boundaries that limit free paths to 100 nm, at 300 K": {"pure": 216, "with_defects": 126}, "with boundaries that limit free paths to 1000 nm, at 300 K": {"pure": 535, "with_defects": 235}}, "below_which_half_of_the_heat_is_carried_by_relaxation_times_at_300_K": {"frequency_THz": {"pure": 11}, "free_path_nm": {"pure": 270}}, "mean_scattering_rates_of_phonons_at_300_K_per_ns": {"3 THz": {"by_the_defects": 0.15, "by_their_mass_alone": 0.07, "by_their_bonds_alone": 0.074, "in_the_pure_crystal": 5.4}, "4 THz": {"by_the_defects": 0.52, "by_their_mass_alone": 0.24, "by_their_bonds_alone": 0.25, "in_the_pure_crystal": 9.0}, "6 THz": {"by_the_defects": 3.6, "by_their_mass_alone": 1.5, "by_their_bonds_alone": 1.4, "in_the_pure_crystal": 19}, "8 THz": {"by_the_defects": 21, "by_their_mass_alone": 7.0, "by_their_bonds_alone": 5.1, "in_the_pure_crystal": 27}, "12 THz": {"by_the_defects": 230, "by_their_mass_alone": 99, "by_their_bonds_alone": 38, "in_the_pure_crystal": 39}, "16 THz": {"by_the_defects": 140, "by_their_mass_alone": 83, "by_their_bonds_alone": 130, "in_the_pure_crystal": 69}}}, "lowest_resonance": {"frequency_THz": 11}, "the_guest's_neighbours": [{"to": "3 B", "distance_Å": 1.83, "stretching_constant_eV_per_Å2": 7.3}, {"to": "1 B", "distance_Å": 2.14, "stretching_constant_eV_per_Å2": 3.6}], "N's_neighbours_in_the_pure_crystal": [{"to": "4 B", "distance_Å": 1.56, "stretching_constant_eV_per_Å2": 9.3}], "principal_stiffnesses_against_moving_that_atom_alone_eV_per_Å2": {"Cl": [23.8, 29.0, 29.0], "N in the pure crystal": [38.5, 38.5, 38.5]}}, "HSE06": {"mean_conductivity_at_300_K_without_free_carriers_W_per_m_K": {"pure": 879, "1e17 per cm³": 876, "1e18 per cm³": 856, "1e19 per cm³": 727, "1e20 per cm³": 413, "1e21 per cm³": 172}, "defects_per_cm3_that_lower_it_by": {"a tenth": 4.7e+18, "half": 8.3e+19}, "with_1e20_defects_per_cm3": {"fall_at_300_K_percent": 53, "added_thermal_resistivity_at_300_K_m_K_per_kW": 1.3, "conductivity_at_300_K_with_part_of_the_scattering_W_per_m_K": {"the change of mass alone": 514, "the change of the bonds alone": 552}, "other_conductivities_W_per_m_K": {"at 200 K": {"pure": 1720, "with_defects": 804}, "at 400 K": {"pure": 651, "with_defects": 326}, "at 600 K": {"pure": 460, "with_defects": 264}, "with boundaries that limit free paths to 20 nm, at 300 K": {"pure": 69.4, "with_defects": 55.5}, "with boundaries that limit free paths to 100 nm, at 300 K": {"pure": 226, "with_defects": 132}, "with boundaries that limit free paths to 1000 nm, at 300 K": {"pure": 579, "with_defects": 251}}, "below_which_half_of_the_heat_is_carried_by_relaxation_times_at_300_K": {"frequency_THz": {"pure": 11}, "free_path_nm": {"pure": 310}}, "mean_scattering_rates_of_phonons_at_300_K_per_ns": {"3 THz": {"by_the_defects": 0.14, "by_their_mass_alone": 0.066, "by_their_bonds_alone": 0.069, "in_the_pure_crystal": 4.7}, "4 THz": {"by_the_defects": 0.49, "by_their_mass_alone": 0.23, "by_their_bonds_alone": 0.23, "in_the_pure_crystal": 8.4}, "6 THz": {"by_the_defects": 3.5, "by_their_mass_alone": 1.5, "by_their_bonds_alone": 1.3, "in_the_pure_crystal": 16}, "8 THz": {"by_the_defects": 21, "by_their_mass_alone": 6.6, "by_their_bonds_alone": 4.9, "in_the_pure_crystal": 23}, "12 THz": {"by_the_defects": 230, "by_their_mass_alone": 94, "by_their_bonds_alone": 39, "in_the_pure_crystal": 35}, "16 THz": {"by_the_defects": 140, "by_their_mass_alone": 84, "by_their_bonds_alone": 130, "in_the_pure_crystal": 65}}}, "lowest_resonance": {"frequency_THz": 11}, "the_guest's_neighbours": [{"to": "3 B", "distance_Å": 1.82, "stretching_constant_eV_per_Å2": 8.1}, {"to": "1 B"}], "N's_neighbours_in_the_pure_crystal": [{"to": "4 B", "distance_Å": 1.56, "stretching_constant_eV_per_Å2": 10.5}], "principal_stiffnesses_against_moving_that_atom_alone_eV_per_Å2": {"Cl": [24.4, 29.9, 29.9], "N in the pure crystal": [40.2, 40.2, 40.2]}}, "PBEsol": {"mean_conductivity_at_300_K_without_free_carriers_W_per_m_K": {"pure": 844, "1e17 per cm³": 840, "1e18 per cm³": 810, "1e19 per cm³": 642, "1e20 per cm³": 302, "1e21 per cm³": 100}, "defects_per_cm3_that_lower_it_by": {"a tenth": 3e+18, "half": 4.4e+19}, "with_1e20_defects_per_cm3": {"fall_at_300_K_percent": 64, "conductivity_at_300_K_with_part_of_the_scattering_W_per_m_K": {"the change of mass alone": 492, "the change of the bonds alone": 362}, "other_conductivities_W_per_m_K": {"at 200 K": {"pure": 1640, "with_defects": 474}, "at 400 K": {"pure": 626, "with_defects": 267}, "at 600 K": {"pure": 436, "with_defects": 231}, "with boundaries that limit free paths to 20 nm, at 300 K": {"pure": 69.5, "with_defects": 54.3}, "with boundaries that limit free paths to 100 nm, at 300 K": {"pure": 225, "with_defects": 122}, "with boundaries that limit free paths to 1000 nm, at 300 K": {"pure": 566, "with_defects": 196}}, "below_which_half_of_the_heat_is_carried_by_relaxation_times_at_300_K": {"frequency_THz": {"pure": 11}, "free_path_nm": {"pure": 290}}, "mean_scattering_rates_of_phonons_at_300_K_per_ns": {"3 THz": {"by_the_defects": 0.85, "by_their_mass_alone": 0.073, "by_their_bonds_alone": 0.73, "in_the_pure_crystal": 5.2}, "4 THz": {"by_the_defects": 4.3, "by_their_mass_alone": 0.25, "by_their_bonds_alone": 3.5, "in_the_pure_crystal": 9.2}, "6 THz": {"by_the_defects": 410, "by_their_mass_alone": 1.6, "by_their_bonds_alone": 290, "in_the_pure_crystal": 17}, "8 THz": {"by_the_defects": 84, "by_their_mass_alone": 7.8, "by_their_bonds_alone": 61, "in_the_pure_crystal": 23}, "12 THz": {"by_the_defects": 170, "by_their_mass_alone": 110, "by_their_bonds_alone": 100, "in_the_pure_crystal": 37}, "16 THz": {"by_the_defects": 150, "by_their_mass_alone": 77, "by_their_bonds_alone": 120, "in_the_pure_crystal": 69}}}, "lowest_resonance": {"frequency_THz": 6.2}, "the_guest's_neighbours": [{"to": "1 B", "distance_Å": 1.89, "stretching_constant_eV_per_Å2": 4.3}, {"to": "3 B", "distance_Å": 1.89, "stretching_constant_eV_per_Å2": 2.2}], "N's_neighbours_in_the_pure_crystal": [{"to": "4 B", "distance_Å": 1.56, "stretching_constant_eV_per_Å2": 10.0}], "principal_stiffnesses_against_moving_that_atom_alone_eV_per_Å2": {"Cl": [22.9, 23.3, 23.3], "N in the pure crystal": [37.6, 37.6, 37.6]}}}, "structure": {"host": {"cell_in_Å": {"r²SCAN": {"a": 3.613}, "HSE06": {"a": 3.597}, "PBEsol": {"a": 3.607}}, "sites_in_r²SCAN": [["B", "4a", 0.0, 0.0, 0.0], ["N", "4c", 0.25, 0.25, 0.25]], "starting_structure": "a measured one from the Crystallography Open Database"}, "the_guest's_place_in_r²SCAN_as_fractions_of_the_cell": [0.251, 0.251, 0.249], "nearby_atoms_in_r²SCAN_in_Å_from_the_guest_with_x_along_a_and_y_in_the_plane_of_a_and_b": [["Cl", 0.0, 0.0, 0.0], ["B", -1.07, -1.07, -1.04], ["B", 1.04, -1.07, 1.07], ["B", -1.07, 1.04, 1.07], ["B", 1.23, 1.23, -1.23], ["N", -1.84, -0.02, -1.82], ["N", 1.82, -0.02, 1.84], ["N", 1.82, -1.84, 0.02], ["N", -0.02, -1.84, -1.82], ["N", -1.84, 1.82, 0.02], ["N", -0.02, 1.82, 1.84], ["N", 1.84, 1.84, 0.02], ["N", -0.02, 1.84, -1.84], ["N", 1.84, -0.02, -1.84], ["N", -1.84, -1.84, 0.0], ["N", 0.0, -1.84, 1.84], ["N", -1.84, 0.0, 1.84]]}, "notes": {"on all the methods": ["These values are for this defect alone, spread at random, with no clusters or precipitates. The higher concentrations may be far more than the crystal can dissolve.", "A charged defect comes with free carriers or with other defects that balance its charge, and their own scattering is left out, as is any heat that carriers conduct. For a shallow dopant, the free carriers can scatter more than the dopant does.", "The charge's pull on the ions is included only within the supercell. In 16 tests in r²SCAN, carrying it on to 11 Å by Coulomb's law typically raised the added resistivity by about 10% (from −4 to +21%), so it's probably a little low here, unless other charges screen that pull. The rates at the lowest frequencies typically rose by half, and at most nearly threefold, while some others fell. In 56 more tests it moved the lowest resonance by over 10% in about a tenth, and at most by a factor of two.", "Scattering by the defect's spin, or by its hopping between equivalent distortions, is left out.", "Spin–orbit coupling is left out.", "In r²SCAN, the added resistivity at 1e20 per cm³ changes by 1.5% without the finest mesh of wavevectors, by relaxation times, and by 0.23% if the second neighbours' own force constants come from the strain alone.", "The pure crystal's own force constants and scattering rates were calculated once beforehand, in 86 core-hours, which the runs below leave out.", "VASP prints its BRMIX warning once in a charged cell's first, rough run, since that starts from neutral atoms' density. That one is harmless."], "on PBEsol": ["Relaxed with one k-point, it left r²SCAN's structure. So it was relaxed again with 4 symmetric ones, from both structures. The lower result is used, or that from r²SCAN's if they lie within 3 meV. That structure lies within 0.24 Å of r²SCAN's."]}, "run_times": ["r²SCAN relaxation in VASP, 2 runs (64 to 216 atoms): 293 to 831 s each on 32 vCPUs (AMD EPYC).", "r²SCAN relaxation in VASP (64 atoms): 68 s on 16 vCPUs (AMD EPYC).", "r²SCAN force constants in VASP (64 atoms): 989 s on 16 vCPUs (AMD EPYC).", "the change in the force constants, and the supercell's stability, 5 runs: 1 to 2 s each on 4 vCPUs (AMD EPYC, Intel Xeon).", "r²SCAN force constants in VASP, 4 runs (216 atoms): 1,136 to 1,354 s each on 32 vCPUs (AMD EPYC, Intel Xeon).", "the T-matrix, and the Boltzmann equation in phono3py, 3 runs: 440 to 471 s each on 16 vCPUs (AMD EPYC).", "the scattering's phase shifts, for any resonances, 3 runs: 80 to 102 s each on 16 vCPUs (AMD EPYC).", "HSE06 relaxation in VASP (64 atoms): 243 s on 16 vCPUs (AMD EPYC).", "HSE06 single point, with the orbitals' phases, in VASP (64 atoms): 141 s on 16 vCPUs (Intel Xeon).", "HSE06 force constants in VASP (64 atoms): 1,595 s on 16 vCPUs (AMD EPYC).", "PBEsol relaxation in VASP, 2 runs (64 atoms): 25 to 178 s each on 16 vCPUs (AMD EPYC).", "PBEsol force constants in VASP, 2 runs (64 atoms): 206 to 264 s each on 16 vCPUs (AMD EPYC, Intel Xeon).", "PBEsol relaxation in VASP, 2 runs (64 atoms): 158 to 168 s each on 32 vCPUs (AMD EPYC)."]}